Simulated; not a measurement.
{"property": "binding of a point defect to a dislocation", "host": "AlAs", "host_structure": "zinc-blende", "dislocation": "90° Shockley partial", "burgers_vector": "1/6⟨112⟩, 2.32 Å long", "line": "⟨110⟩", "glide_plane": "{111}", "core": "As core", "form": "glide set, with the double-period reconstruction", "defect": "interstitial Zn", "series": ["Interstitials at the 90° Shockley partial (As core; double period) in AlAs, by defect", "Interstitial Zn at the dislocations of AlAs, by dislocation"], "definition": "The defect's energy in the perfect crystal less that at its best place found at the core, each over the same cell without it, so that a positive value means attraction. The defect is defined by the atoms added and removed, and may take any shape. The main value has the Fermi level at the middle of each method's own gap, and on each side the charge that HSE06 makes stable there, among those found. The cores' own bands keep their filling.", "cell": "A periodic cell of 576 atoms, 16.1 Å long along the line, has two straight dislocations of opposite sign, joined by a ribbon of intrinsic stacking fault. Each lies 20 Å from the nearest other, and the cell was strained to cancel its mean stress, except along the line. The two cores are chemically unlike, and can carry opposite charges, which shifts each one's electrostatic potential. One dislocation takes the defect.", "method": "Plane-wave PAW DFT in our DFT code, at 0 K, with no vibrations or spin–orbit coupling. Every run has a cutoff of 330 eV (the middle of its fade, and below the program's default for many elements), with our DFT code's larger frozen core for As, and Gaussian smearing of 0.01 eV. r²SCAN relaxed the structures, at its own lattice. The values in HSE06 and a dielectric-dependent r²SCAN hybrid (12.1% exact exchange, which is 1/ε∞ in r²SCAN) are single points on those. Each supercell's energy follows our DFT code's search for lower electronic states, magnetic ones included. The reference is a perfect supercell of 576 atoms with the same length along the line. Forces are under 0.02 eV/Å, at the k-point (¼, ¼, ¼). Charged cells have Kumagai and Oba's correction, with r²SCAN's static permittivity (a mean of 10.3), and the two cells are aligned by the potential at the atoms farthest from the cores. A charge counts only where our own test finds its carriers bound to the defect, and not spread through the cell or along a core. A carrier that only a hybrid's own relaxation would trap is missed.", "search": "At the core the learned potential PET-MAD made 96 relaxations, from unlike hollows and other places and from random leaps. At each charge of the main search another learned potential relaxed 76 starts. In 256 more in all, the interstitial had changed places with a near atom. DFT relaxed 45 structures: the lowest of those, and at other charges its own lowest and some with a bond opened, and some for their likeness to the crystal's best, and some from forms that were found for like defects or in other cells. The perfect crystal was searched likewise, with 17 in DFT.", "known_errors": "This kind of calculation missed its small check against measurements. In Si, r²SCAN binds neutral O 44% and neutral B 90% more strongly than measured, and neutral Au 53% more weakly, though measurements average over sites. A weaker check of sites, mostly against images of nitride alloys, passed with 9 of 10: in eight cases in GaN, AlN and diamond (four from one experiment) r²SCAN puts the solute on the observed side of the core, as its size alone would, and in GaN it picks the dislocation that gathers more Al, but not the one that gathers more Mg. Binding energies in other hosts, and the charge levels, are unchecked. In 15 repeats, a cell with 1.8 times the atoms changed r²SCAN's binding by 0.025 eV (3%) on average, and by up to 0.08 eV (20%) for a charged dopant in GaAs. In 5, a longer line changed it by 0.016 eV (1%) on average. In 29 random cases, two searches from different seeds, one twice as wide and neither with exchanges of atoms, gave main values within 0.05 eV in 25. For a vacancy and an interstitial in SiC they differed by 0.6 and 0.7 eV (19 and 66%). In 6 cases the energy at some charge differed by over 0.1 eV, so the other charges and the levels are less sure. On 67 bindings in 14 semiconductors, r²SCAN in VASP differed by 0.024 eV (2%) on average, and at most by 0.18 eV (43%), for Cu in InP. That leaves out five in which VASP ended in another spin state, and those in which it gave no value. In 58 tests of r²SCAN, PBEsol and RPBE on small cells, these settings gave forces within 0.5% of those at 600 eV with the default cores.", "doubts": ["A charged defect's binding here includes the electrostatic potential of a charged line, which depends on the distance to the other core, and in a real crystal on its screening.", "Some of these results are doubtful; see the notes after them."], "charge": {"at_the_core": -2, "in_the_perfect_crystal": 2}, "binding_energy_eV": {"r²SCAN": 2.35, "HSE06": 1.87, "dielectric-dependent r²SCAN hybrid": 2.26}, "agreement": "All find attraction. They span 0.48 eV, or 22% of their mean size.", "by_charge": {"+3": {"r²SCAN at the core": "changes the other dislocation's bonds, probably by passing carriers to it", "r²SCAN in the perfect crystal": "not calculated"}, "+2": {"r²SCAN at the core": "4 As + 6 Al at 2.48–3.08 Å, 0.0 μB, and metastable, as freeing carriers to a band gains 0.13 eV", "r²SCAN in the perfect crystal": "4 As + 6 Al at 2.49–2.96 Å, 0.0 μB"}, "+1": {"r²SCAN at the core": "4 As + 6 Al at 2.52–3.01 Å, 1.0 μB, and metastable, as freeing carriers to a band gains 1.03 eV", "r²SCAN in the perfect crystal": "4 Al + 6 As at 2.59–2.87 Å, 1.0 μB"}, "0": {"r²SCAN at the core": "3 As + 1 Al at 2.30–2.69 Å, 0.0 μB", "r²SCAN in the perfect crystal": "4 Al + 6 As at 2.54–2.90 Å, 0.0 μB", "binding_eV": {"r²SCAN": 1.98, "HSE06": 2.0}}, "−1": {"r²SCAN at the core": "2 As + 1 Al at 2.26–2.74 Å, 1.0 μB", "r²SCAN in the perfect crystal": "3 As + 2 Al at 2.38–2.92 Å, 1.0 μB, and metastable, as freeing carriers to a band gains 0.62 eV"}, "−2": {"r²SCAN at the core": "4 As + 2 Al at 2.37–2.94 Å, 0.0 μB", "r²SCAN in the perfect crystal": "3 As + 4 Al at 2.45–2.74 Å, 0.0 μB, and metastable, as freeing carriers to a band gains 0.77 eV"}, "−3": {"r²SCAN at the core": "3 As + 1 Al at 2.29–2.64 Å, 1.0 μB, but not stable while the clean core is neutral, so the core itself may hold these carriers", "r²SCAN in the perfect crystal": "not calculated"}}, "charge_levels": {"about": "Transitions between the charges that count, in eV above the perfect crystal's valence edge, so with no shallow, hydrogen-like ones. HSE06 has only the charges that r²SCAN makes stable, or nearly so, in or near its gap, at the core or in the crystal. The core's are given only within the window in which the clean core stays neutral, as judged by the clean array's bands and by opening a bond to trap two carriers. Here it's narrowed by a deeper trap, which separate runs found by relaxing a guest's charged form without the guest.", "r²SCAN": {"crystal's_gap": 1.81, "in_the_perfect_crystal": {"+2/0": 1.06}, "window": [0.78, 0.96], "at_the_core": "none found", "binding_eV_with_the_Fermi_level_at_the_window's_ends": [1.85, 2.57]}, "HSE06": {"crystal's_gap": 2.09, "in_the_perfect_crystal": {"+2/0": 1.34}, "window": [0.77, 1.23], "at_the_core": {"0/−2": 0.82}, "binding_eV_with_the_Fermi_level_at_the_window's_ends": [0.87, 2.62]}}, "by_place": {"about": "r²SCAN's binding at each unlike place that it relaxed, with the charge +2 there and in the perfect crystal. It leaves out 7 where the defect didn't hold that charge or the other dislocation changed, which may be lower.", "columns": ["x from the core's middle (Å)", "y", "the clean site's volume (% over the crystal's)", "nearest atoms", "binding (eV)"], "rows": [[0.2, 5.5, 3.8, "4 As + 6 Al at 2.48–3.08 Å", -0.27], [-1.0, -4.5, -3.3, "4 As + 5 Al at 2.44–2.94 Å", -0.38]]}, "structures_in_r²SCAN": {"about": "Of the main states. Atoms are given in Å from the guest, with z along the line, and at the core y normal to {111}. The crystal's nearest neighbours are 2.46 Å apart. An interstitial's clean site is the six nearest atoms of the clean cell. A Löwdin charge depends on its basis, and suits only a comparison of the two places.", "clean_core": {"period_ang": 8.03, "in_8.03_ang_of_line": {"rings_of_3_4_5_or_7_atoms": {"5": 4, "7": 8}, "atoms_without_their_four_usual_neighbours": {"As bonded to 3 Al and 1 As": 4}}, "shortest_and_longest_bonds_ang": {"Al–As": [2.39, 2.56], "As–As": [2.51, 2.51]}, "least_and_greatest_bond_angle_deg": [94, 133]}, "at_the_core": {"ang_from_the_core's_middle": 5.4, "side": "away from the extra half-plane (stretched)", "clean_site's_Voronoi_volume_percent_over_the_crystal's": 1.8, "electron's_potential_energy_at_the_clean_site_over_the_far_atoms'_eV": -0.33, "nearest_atoms": "4 As + 2 Al at 2.37–2.94 Å", "host_atoms_that_moved_over_0.3_bonds": 6, "Lowdin_charge_e": 1.27, "moment_added_to_the_cell_muB": 0.0, "charge_correction_eV": 0.23, "atoms": ["Zn 0.00 0.00 0.00", "As -1.61 -1.41 1.03", "As 1.64 -1.39 -1.00", "As -1.73 1.81 -0.95", "As 1.91 1.82 1.05", "Al 2.56 -0.69 1.18", "Al -2.69 -0.61 -1.02", "Al 0.78 2.70 -1.00", "As 1.23 -1.36 3.10", "Al 2.57 -0.45 -2.99", "As -1.74 1.87 3.07", "Al -2.49 -0.52 3.13", "Al 0.70 2.63 3.07", "As 2.05 1.98 -2.98", "Al -2.92 2.72 1.07", "Al -1.59 -3.84 1.04", "Al 1.72 -3.82 -0.96", "As -2.30 -1.50 -3.33"]}, "in_the_perfect_crystal": {"nearest_atoms": "4 As + 6 Al at 2.49–2.96 Å", "host_atoms_that_moved_over_0.3_bonds": 0, "Lowdin_charge_e": 1.39, "moment_added_to_the_cell_muB": 0.0, "charge_correction_eV": 0.28, "atoms": ["Zn 0.00 0.00 0.00", "As 2.34 0.83 0.00", "As -0.01 -2.49 0.00", "As -1.18 0.83 -2.03", "As -1.18 0.83 2.04", "Al 2.41 -1.70 0.01", "Al 1.20 1.71 -2.08", "Al -1.21 -1.70 -2.08", "Al 1.20 1.71 2.09", "Al -1.21 -1.70 2.09", "Al -2.42 1.71 0.01"]}}, "notes_on_the_results": {"doubts": ["Atoms over two bonds from the defect moved by up to 1.7 Å, so the core has shifted or been rebuilt, and the value holds for one defect in each 16 Å of line."]}, "run_times": ["r²SCAN relaxation of the host alone in the dipole's cell, with a search for lower electronic states, in our DFT code (576 atoms): 30 s on one H100.", "a search of a defect's sites and shapes, with the learned potential PET-MAD, 2 runs (576 atoms): 319 to 361 s each on 16 vCPUs (AMD EPYC, Intel Xeon).", "r²SCAN relaxation of the defect in the dipole's cell, with a search for lower electronic states, in our DFT code, 45 runs (577 atoms): 29 to 351 s each on one H100.", "relaxations with a learned potential, and not DFT, 18 runs (577 atoms): 6 to 37 s each on one shared H100.", "r²SCAN relaxation of the host after the guest has left, in the dipole's cell, with a search for lower electronic states, in our DFT code, 7 runs (576 atoms): 41 to 199 s each on one H100.", "HSE06 single point of the defect in the dipole's cell, with a search for lower electronic states, in our DFT code, 5 runs (577 atoms): 50 to 54 s each on one H100.", "HSE06 single point of the host alone in the dipole's cell, with a search for lower electronic states, in our DFT code (576 atoms): 49 s on one H100.", "r²SCAN relaxation of carriers that the clean core traps, in the dipole's cell, with a search for lower electronic states, in our DFT code, 2 runs (576 atoms): 32 to 213 s each on one H100.", "HSE06 single point of carriers that the clean core traps, in the dipole's cell, with a search for lower electronic states, in our DFT code (576 atoms): 50 s on one H100.", "dielectric-dependent r²SCAN hybrid single point of the defect in the dipole's cell, with a search for lower electronic states, in our DFT code (577 atoms): 71 s on one H100.", "dielectric-dependent r²SCAN hybrid single point of the host alone in the dipole's cell, with a search for lower electronic states, in our DFT code (576 atoms): 77 s on one H100.", "r²SCAN relaxation of the host alone in the perfect supercell, with a search for lower electronic states, in our DFT code (576 atoms): 24 s on one H100.", "r²SCAN relaxation of the defect in the perfect supercell, with a search for lower electronic states, in our DFT code, 17 runs (577 atoms): 27 to 56 s each on one H100.", "HSE06 single point of the defect in the perfect supercell, with a search for lower electronic states, in our DFT code, 3 runs (577 atoms): 49 to 51 s each on one H100.", "HSE06 single point of the host alone in the perfect supercell, with a search for lower electronic states, in our DFT code (576 atoms): 50 s on one H100.", "dielectric-dependent r²SCAN hybrid single point of the defect in the perfect supercell, with a search for lower electronic states, in our DFT code (577 atoms): 69 s on one H100.", "dielectric-dependent r²SCAN hybrid single point of the host alone in the perfect supercell, with a search for lower electronic states, in our DFT code (576 atoms): 72 s on one H100."]}